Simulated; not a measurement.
{"formula": "AgAlP2S6", "space_group": "Fdd2", "property": "refractive index and optical absorption", "method": {"name": "r²SCAN by independent particles, moved to HSE06's gap, without excitons, local fields, phonons or spin–orbit coupling", "program": "dft", "known_error": "In our tests on 54 crystals with direct gaps over 1.2 eV, it missed the refractive index measured below the gap by 3% on average, while Abbe numbers were about a quarter too high, and absorption near the edge was often only half the measured."}, "notes": ["Local fields, which are strong in a molecule or a molecular ion, would lower the index most along its bonds, and can halve the birefringence.", "The onsets share the error of HSE06's gap. In our tests on 80 compounds of Cu or Ag, HSE06 missed the measured gap by 0.35 eV on average, and was usually too narrow.", "The remaining notes are on the crystal's structure and ground state.", "r²SCAN puts Cu's and Ag's filled d levels too high, so such a compound's gap is typically 0.6 to 1.1 eV too narrow, and can close."], "structure": {"cell": {"a": 7.941, "b": 10.835, "c": 20.786}, "sites": [["Ag", "8a", 0, 0, 0], ["Al", "8a", 0, 0, 0.3304], ["P", "16b", 0.1132, 0.4408, 0.671], ["S", "16b", 0.0054, 0.2762, 0.8421], ["S", "16b", 0.0205, 0.2442, 0.5043], ["S", "16b", 0.0297, 0.265, 0.6643]], "relaxed_in": "r²SCAN", "starting_structure": "a guess, made by putting other elements into another crystal's structure, and relaxing or resizing it with learned potentials"}, "values": {"refractive_index_at_long_wavelengths": 2.32, "electronic_permittivity": 5.4, "refractive_index_at_589_nm": 2.43, "refractive_index_at_589_nm_by_polarisation": {"along a": 2.31, "along b": 2.41, "along c": 2.55}, "birefringence_at_long_wavelengths": 0.198, "birefringence_at_589_nm": 0.235, "abbe_number": 17, "onset_of_direct_absorption_at_1_per_μm_eV": 3.46, "onset_above_band_gap_eV": 0.3, "onset_of_direct_absorption_at_10_per_μm_eV": 4.17, "direct_absorption_at_589_nm_per_μm": 0, "efficiency_of_an_ideal_solar_cell_0.5_μm_thick_by_direct_absorption_percent": 1.5}, "ground_state": {"method": "r²SCAN", "program": "dft", "energy_above_hull_meV_per_atom": 0, "magnetic_order": "none"}, "notes_on_the_results": {"notes": ["Every transition is moved up by 0.69 eV, which makes the least direct gap 3.16 eV, as in HSE06. That is also its band gap.", "The transition across r²SCAN's least direct gap, at Γ, is forbidden or nearly so: its Kane energy 2|p|²/m is under 0.01 eV. The first transition at that point whose mean Kane energy is 1 eV or more lies 1.62 eV higher.", "The polarisations' onsets lie close together: their spread, from where one reaches 1 per μm to where all do, is 0.03 eV.", "Up to 10 eV, the mean ε₂, smoothed, has peaks of 8.2 at 7.5 eV and 7.2 at 9.3 eV.", "Sunlight (AM1.5G) offers 1.2 mA/cm² above the band gap of 3.16 eV, of which a film 500 nm thick on a mirror, with no reflection at its front, absorbs 0.6. With only the radiative loss of a perfect absorber with that gap, a film's efficiency would be 1.5%."]}, "run_times": {"this_property": ["HSE06 single point with band energies (20 atoms, 32 k-points, bands at 2 k-points): 56 s on 16 vCPUs (AMD EPYC).", "r²SCAN single point with independent-particle optics, 2 runs (20 atoms, 48 k-points): 42 s (1 k-point for the optics, 34 empty bands) and 11 min (84 empty bands) on 4 vCPUs (AMD EPYC).", "Together these used 63 vCPU-minutes."]}}